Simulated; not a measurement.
{"formula": "AlF3", "space_group": "P4/nmm", "property": "point defect", "of": {"defect": "Mg on Al's site", "site": ["Al", "2c", 0.25, 0.25, 0.0907]}, "method": {"name": "r²SCAN supercell at one k-point, searched from several starting structures in PBEsol, corrected for its size, and set against HSE06's band edges", "program": "VASP 6.6.1, with our DFT code for the band edges and the permittivity, and pydefect 0.10.1 for the correction", "known_error": "Twenty-four acceptors' levels were 0.26 eV from measured ones on average, and mostly too deep; formation energies were 0.5 eV off for Schottky and Frenkel pairs, nearly all in halides, and a like calculation of neutral oxygen vacancies was 0.8 eV off."}, "notes": ["Only the nearest neighbours are listed, so longer bonds may be left out.", "The remaining notes are on the crystal's structure and ground state.", "A real form can lie above another if it is made at high pressure or temperature. DFT can also misrank two forms, as r²SCAN puts rutile above anatase, and hcp Co above bcc.", "The gap of a halide in r²SCAN is typically 25 to 35% too narrow, by our tests."], "caution": "Some of these results are doubtful; see the notes after them.", "values": {"stable_charges": null, "transition_levels": null, "formation_energy_with_fermi_level_at_valence_band_top_eV": null, "formation_energy_with_fermi_level_in_mid_gap_eV": null}, "structure": {"origin_choice": 2, "cell": {"a": 10.2, "c": 7.188}, "sites": [["Al", "2c", 0.25, 0.25, 0.0907], ["Al", "2c", 0.25, 0.25, 0.5876], ["Al", "4d", 0, 0, 0], ["Al", "8i", 0.25, 0.5864, 0.6715], ["F", "2c", 0.25, 0.25, 0.3378], ["F", "2c", 0.25, 0.25, 0.8412], ["F", "4f", 0.75, 0.25, 0.2448], ["F", "8h", 0.1267, 0.8733, 0.5], ["F", "8i", 0.25, 0.0764, 0.5887], ["F", "8j", 0.1212, 0.1212, 0.0909], ["F", "16k", 0.0516, 0.6225, 0.1629]], "relaxed_in": "r²SCAN", "starting_structure": "a measured one from the Crystallography Open Database"}, "ground_state": {"method": "r²SCAN", "program": "our DFT code", "energy_above_hull_meV_per_atom": 23, "magnetic_order": "none"}, "notes_on_the_results": {"notes": ["Charges from +1 to −1 were calculated, in a supercell of 128 atoms whose images lie 12.5 Å apart. There, at one mean-value k-point, away from Γ, VASP relaxed eleven defect structures with PBEsol, and then, with r²SCAN, the best at each charge that the defect held. A relaxation stops, often at its first step in the second functional, once it is predicted to gain under 4 meV more in the first or 8 meV in the second, and that gain is counted. One that runs out of steps may have up to 50 meV left. The size correction (after Kumagai and Oba) uses a static permittivity of 4.4 to 4.8 by axis. Of three sites it is on the one that is lowest at a charge of −1, by 0.52 and 0.58 eV in PBEsol. Its other charges were started only there, and on another site its levels may differ. Of the four sites that Al has, only three were calculated.", "The band edges are HSE06's, by our DFT code, 10.0 eV apart. Aligned by the mean electrostatic potential, HSE06's valence-band top lies 1.17 eV below r²SCAN's, and its conduction-band bottom 0.25 eV above r²SCAN's, whose gap is 8.61 eV with the supercell's settings. Unless it is said below, a deep level stays put while those edges move, so its depth changes by that edge's shift.", "The defect's levels aren't settled, since at a charge of +1 a run didn't finish or didn't settle.", "The study goes on without counting those runs of the defect, so none of the numbers below is settled. As the Fermi level rises through the gap, the defect's charge goes from 0 to −1. (0/−1) lies 3.33 eV above the valence-band top and 6.69 eV below the conduction-band bottom: its hole traps itself on a single F (one with 1 Al and 1 Mg neighbours). That comes from the closed shell's own orbital, counted from the band edge, which avoids the self-interaction that spreads such a carrier. This level moves with that edge, so HSE06's shift is no part of its depth. A missing state could only deepen the acceptor level.", "At a charge of −1, it has 6 F at 1.86 to 2.01 Å, where Al had 6 F at 1.78 to 1.86 Å. At a charge of 0 the defect has the trapped hole. 93% of its orbital is on one F. The F's bond to Al, of 1.75 Å, lengthens by 0.32 Å, and its bond to Mg, of 2.01 Å, lengthens by 0.23 Å.", "Formation energy, not settled: −1.31 eV with the Fermi level in mid-gap (0.37 eV at the valence-band top and −6.32 eV at the conduction-band bottom), under the conditions of growth that favour the defect most, with chemical potentials, counted from the elements at 0 K, of −9.33 eV for Mg and −12.12 eV for Al, in equilibrium with F₂ gas at 1000 K and 1 bar and solid MgF₂ from the Materials Project. Where the energy is below zero, the defect would form until it had moved the Fermi level.", "At a charge of 0 the defect can capture an electron from the conduction-band bottom, which frees 6.69 eV. Its luminescence isn't settled, since its levels aren't, so these numbers are only for information. The atoms then move, by 5.2 amu^½ Å in mass-weighted distance, and give 2.28 eV to phonons, so the emission peaks at 4.41 eV. Of that relaxation, 0.53 eV is the correction for the cell's size, mostly for the ions' polarisation beyond it. The motion and its forces are only those within the cell. By the forces that set off that motion, the phonons' mean energy is 56 meV, and so the Huang–Rhys factor is 41. That makes the band 0.84 eV wide at half its height in the cold, and 0.94 eV at 300 K. The two states' parabolas cross 2.1 eV up, which is the classical barrier to capture without light. Any error in HSE06's gap passes into these energies.", "At a charge of +1 at least one starting structure didn't settle, or rearranged the whole cell, and is left out.", "The remaining notes are on the crystal's structure and ground state.", "The crystal lies 23 meV per atom above another structure of this formula, a measured one (COD 1000467) in space group R-3c."]}, "run_times": {"this_property": ["Our DFT code, r²SCAN single point (64 atoms, 16 k-points): 34 s on 4 vCPUs (AMD EPYC).", "Our DFT code, HSE06 single point (64 atoms, 8 k-points): 1.8 min on 32 vCPUs (AMD EPYC).", "Our DFT code, r²SCAN single point with band energies (64 atoms, 36 k-points, bands at 4 k-points): 17 s on 16 vCPUs (AMD EPYC).", "Our DFT code, r²SCAN DFPT Γ-point phonons, permittivity and Born charges with their ground state (64 atoms, 16 k-points, further k-points of its own for the field's response): 3.8 min on 16 vCPUs (AMD EPYC).", "pydefect, finite-size charge corrections, 18 runs: 2 to 3 s each on 4 vCPUs (AMD EPYC), summing to 42 s.", "Its runs, timed or not, include those on the perfect crystal, and any on an element, but not those behind its hull of competing phases."]}}